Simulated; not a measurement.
{"material": "ZrO2 with Y on 6.25% of the cation sites and compensating vacancies on 1.56% of the O sites, as a (001) film at -1% biaxial strain", "series": ["Fluorite oxides with 2 Y on cation sites and 1 anion vacancy, in a cell of 32 formula units, as a (001) film at -1% strain: the host changes", "ZrO2 with 2 X on cation sites and 1 anion vacancy, in a cell of 32 formula units, as a (001) film at -1% strain: the element X changes", "ZrO2 with 2 Y on cation sites and 1 anion vacancy, in a cell of 32 formula units, as a (001) film: the strain changes"], "method": "Plane-wave PAW DFT in our DFT code, with static nuclei, in a neutral periodic cell of 32 formula units, Zr30Y2O63. Structures were searched with the learned potential PET-MAD, which also proposed the steps, and relaxed on r²SCAN+rVV10's forces at the k-point (¼, ¼, ¼). Values in r²SCAN, PBEsol and LDA are each relaxed again in that functional, on its own lattice, and HSE06's are single points on the r²SCAN+rVV10 structures. Energies, gaps and charges are taken on four k-points that include Γ, after a search for lower electronic states, which also tries spin in the main method, and in the others if the gap is narrow. A gap is between the last filled and the first empty level there, a defect's included. The smooth cutoff is centred at 570 eV, or 510 eV in HSE06. The film is a bulk cell with no surfaces, whose plane is held at this strain from the same composition's stress-free polar phase (positive is tensile). It can stretch and shear out of that plane. The polar phase's long axis is a, its polar and spacer layers alternate along b, and its polar axis is c. Space groups are those of the pure oxides. Each phase was tested for a plateau by relaxing its atoms further, towards 0.001 eV/Å, and then its cell if they moved, and any fall of over 0.5 meV per formula unit was kept. The cations are in one fixed quasi-random arrangement. Coordinations are Hoppe's effective ones, with their weighted bond lengths. PET-MAD tried each compensating vacancy or guest anion on each site in turn, separately in each stress-free phase. The search for the tetragonal phase leans against forms in which Hf and Zr lose their eighth bond, and of two searches for a sevenfold phase, one that keeps it whole is preferred to one that half collapses. Each rival phase is clamped to the same plane, in the lowest of the orientations that fit it best. The polar phase has the film's named orientation, and is listed again in its own lowest one, which is the fair match for its rivals. Lattices are in the first one's axes. The orientations that are tried follow the pure phase's shape and symmetry, so with dopants or vacancies an untried one can lie lower. The other methods keep the main one's orientations, which needn't be their lowest, as the functionals differ in how far they favour a denser one. A phase that wasn't found may last in an orientation that fits less well. Two cells' levels are lined up by the mean electrostatic potential at their O atoms. There is no vibrational, surface or interface energy.", "known_errors": ["The checks against measurements give mean differences, for r²SCAN+rVV10 unless another method is named. Our marks were set beforehand. A value's is in brackets, and changes between compositions or stresses have to be within 50% of their size, with 80% going the right way.", "The polar phase's lattice constants, against measured ones of HfO2 with Ce, Y or Zr and of ZrO2: 0.6% off on 16 values (mark 1%). This met our marks.", "The HSE06 gap, against a film of Hf0.5Zr0.5O2: 6% too high on 1 value (mark 10%). This met our marks.", "The tetragonal phase's energy over the monoclinic's at 0 K, against the heats of that change in hot HfO2 and ZrO2: 28% too high on 2 values (mark 30%); the change is 98% off. This missed our marks.", "Whether the dopants with which one lab found a high remanent polarisation (Y, La, Sr, Ba, Nd, Sm and Er) favour polar over monoclinic HfO2, at 6.25%, more than those with a low one (Al, Ga, In, Mg, Co and Ni): 42 of 42 pairs go the right way. This met our marks. The order within either group wasn't tested.", "Which way HfO2's phases move with more Y, Sr, Ba, Mg or Ce, against experiment: 5 of 6 go the right way. This met our marks. The wrong one is Mg's.", "Other dopants weren't checked, nor the effects of vacancies or strain.", "VASP's r²SCAN+rVV10 differs by 6% on 23 energies (of 36 meV per formula unit on average).", "In undoped crystals, on 33 energies (of 47 meV per formula unit on average), the differences from the RPA are 6% for r²SCAN+rVV10, 33% for r²SCAN, 13% for PBEsol, 35% for LDA and 50% for HSE06.", "A doped cell's stress-free phases are searched twice, the second time harder. So a lower form may remain.", "Another quasi-random arrangement of the dopants changed 84 energies between phases by 24% on average, and 28 meV per formula unit at most."], "energy_over_the_polar_phase_meV_per_formula_unit": {"monoclinic (P2₁/c)": {"r²SCAN+rVV10": -13.3, "r²SCAN": -28.6, "PBEsol": -30.3, "LDA": -15.8, "HSE06": -39.1, "methods_agree_on_the_sign": "yes"}, "antipolar orthorhombic (Pbca)": {"r²SCAN+rVV10": -13.6, "r²SCAN": -10.4, "PBEsol": -10.9, "LDA": -12.0, "HSE06": -7.7, "methods_agree_on_the_sign": "yes"}, "tetragonal (P4₂/nmc)": {"r²SCAN+rVV10": -2.2, "r²SCAN": 3.9, "PBEsol": -1.7, "LDA": -20.6, "HSE06": 5.1, "methods_agree_on_the_sign": "no"}, "best-oriented polar": {"r²SCAN+rVV10": 0.0, "r²SCAN": 0.0, "PBEsol": 0.0, "LDA": 0.0, "HSE06": 0.0, "methods_agree_on_the_sign": "too close to tell"}}, "lowest_of_these": {"r²SCAN+rVV10": "antipolar or monoclinic (within 2 meV)", "r²SCAN": "monoclinic", "PBEsol": "monoclinic", "LDA": "tetragonal", "HSE06": "monoclinic"}, "changes": {"from": "ZrO2 with Y on 6.25% of the cation sites and compensating vacancies on 1.56% of the O sites, as a (001) film at 0% biaxial strain", "the monoclinic (P2₁/c) phase's energy over that of the polar phase in the film's named orientation, in meV per formula unit": {"r²SCAN+rVV10": 4.8, "r²SCAN": 3.9, "PBEsol": 5.3, "LDA": 6.6, "HSE06": 4.8, "methods_agree_on_the_sign": "yes"}, "the antipolar orthorhombic (Pbca) phase's energy over that of the polar phase in the film's named orientation, in meV per formula unit": {"r²SCAN+rVV10": -6.4, "r²SCAN": -7.2, "PBEsol": -5.8, "LDA": -4.6, "HSE06": -6.8, "methods_agree_on_the_sign": "yes"}, "the tetragonal (P4₂/nmc) phase's energy over that of the polar phase in the film's named orientation, in meV per formula unit": {"r²SCAN+rVV10": -10.3, "r²SCAN": -8.6, "PBEsol": -11.3, "LDA": -16.0, "HSE06": -9.9, "methods_agree_on_the_sign": "yes"}, "the best-oriented polar phase's energy over that of the polar phase in the film's named orientation, in meV per formula unit": {"r²SCAN+rVV10": 0.0, "r²SCAN": 0.0, "PBEsol": 0.0, "LDA": 0.0, "HSE06": 0.0, "methods_agree_on_the_sign": "too close to tell"}, "the polar phase's gap, in eV": {"r²SCAN+rVV10": 0.01, "r²SCAN": 0.01, "PBEsol": 0.01, "LDA": 0.01, "HSE06": 0.01, "methods_agree_on_the_sign": "too close to tell"}, "the polar phase's last filled and first empty levels, in eV": {"HSE06": [0.02, 0.03]}}, "phases": {"polar orthorhombic (Pca2₁)": {"search": "PET-MAD relaxed 17 starts, of which 17 kept this phase, and r²SCAN+rVV10 refined 1.", "r²SCAN+rVV10": {"a_b_c_A": [5.228, 5.026, 5.146], "angles_deg": [89.7, 89.9, 90.0], "volume_per_cation_site_A3": 33.8, "by_element": {"Y": {"coordination": 6.4, "bond_A": 2.252, "bader_charge_e": 2.23}, "Zr": {"coordination": 6.7, "bond_A": 2.137, "bader_charge_e": 2.69}, "O": {"coordination": 3.4, "bond_A": 2.14, "bader_charge_e": -1.35}}, "mean_anion_shifts_from_fluorite_A": {"tetragonal_along_a": 0.337, "polar_along_c": 0.276, "antipolar_along_c": 0.269}, "mean_stress_in_the_plane_GPa": -4.5, "rms_shift_from_the_pure_phase_A": 0.1}, "r²SCAN": {"a_b_c_A": [5.243, 5.037, 5.159], "angles_deg": [89.7, 89.9, 90.0]}, "PBEsol": {"a_b_c_A": [5.213, 5.015, 5.134], "angles_deg": [89.7, 89.9, 90.0]}, "LDA": {"a_b_c_A": [5.168, 4.981, 5.097], "angles_deg": [89.7, 89.9, 90.0]}, "gap_eV": {"r²SCAN+rVV10": 3.74, "r²SCAN": 3.81, "PBEsol": 3.35, "LDA": 3.33, "HSE06": 4.85}, "lowest_sites_found": [{"what": "anion vacancy", "bonded_sites": ["Y", "Zr", "Zr"], "nearest_dopant_A": 2.0}]}, "monoclinic (P2₁/c)": {"search": "PET-MAD relaxed 20 starts, of which 20 kept this phase, and r²SCAN+rVV10 refined 4.", "r²SCAN+rVV10": {"a_b_c_A": [5.228, 5.026, 5.352], "angles_deg": [98.1, 90.1, 90.0], "volume_per_cation_site_A3": 34.81, "by_element": {"Y": {"coordination": 6.8, "bond_A": 2.257, "bader_charge_e": 2.24}, "Zr": {"coordination": 6.6, "bond_A": 2.128, "bader_charge_e": 2.67}, "O": {"coordination": 3.4, "bond_A": 2.133, "bader_charge_e": -1.34}}, "mean_stress_in_the_plane_GPa": -5.3}, "r²SCAN": {"a_b_c_A": [5.243, 5.037, 5.382], "angles_deg": [98.2, 90.1, 90.0]}, "PBEsol": {"a_b_c_A": [5.213, 5.015, 5.356], "angles_deg": [98.5, 90.1, 90.0]}, "LDA": {"a_b_c_A": [5.168, 4.981, 5.309], "angles_deg": [98.5, 90.1, 90.0]}, "gap_eV": {"r²SCAN+rVV10": 4.08, "r²SCAN": 4.13, "PBEsol": 3.65, "LDA": 3.6, "HSE06": 5.19}, "last_filled_and_first_empty_levels'_shifts_from_the_polar_phase_eV": {"HSE06": [-0.12, 0.23]}, "lowest_sites_found": [{"what": "anion vacancy", "bonded_sites": ["Zr", "Zr", "Zr"], "nearest_dopant_A": 3.5}]}, "antipolar orthorhombic (Pbca)": {"search": "PET-MAD relaxed 19 starts, of which 19 kept this phase, and r²SCAN+rVV10 refined 3.", "r²SCAN+rVV10": {"a_b_c_A": [5.228, 5.026, 5.136], "volume_per_cation_site_A3": 33.73, "by_element": {"Y": {"coordination": 6.4, "bond_A": 2.252, "bader_charge_e": 2.23}, "Zr": {"coordination": 6.7, "bond_A": 2.142, "bader_charge_e": 2.69}, "O": {"coordination": 3.4, "bond_A": 2.144, "bader_charge_e": -1.35}}, "mean_stress_in_the_plane_GPa": -3.0}, "r²SCAN": {"a_b_c_A": [5.243, 5.037, 5.149]}, "PBEsol": {"a_b_c_A": [5.213, 5.015, 5.125]}, "LDA": {"a_b_c_A": [5.168, 4.981, 5.086]}, "gap_eV": {"r²SCAN+rVV10": 3.81, "r²SCAN": 3.9, "PBEsol": 3.42, "LDA": 3.37, "HSE06": 4.92}, "last_filled_and_first_empty_levels'_shifts_from_the_polar_phase_eV": {"HSE06": [-0.11, -0.04]}, "lowest_sites_found": [{"what": "anion vacancy", "bonded_sites": ["Y", "Zr", "Zr"], "nearest_dopant_A": 2.0}]}, "tetragonal (P4₂/nmc)": {"search": "PET-MAD relaxed 18 starts, of which 18 kept this phase, and r²SCAN+rVV10 refined 1.", "r²SCAN+rVV10": {"a_b_c_A": [5.228, 5.026, 5.115], "angles_deg": [90.3, 89.9, 90.0], "volume_per_cation_site_A3": 33.59, "by_element": {"Y": {"coordination": 7.6, "bond_A": 2.309, "bader_charge_e": 2.26}, "Zr": {"coordination": 6.7, "bond_A": 2.151, "bader_charge_e": 2.69}, "O": {"coordination": 3.4, "bond_A": 2.159, "bader_charge_e": -1.35}}, "mean_stress_in_the_plane_GPa": -1.9, "rms_shift_from_the_pure_phase_A": 0.12, "share_of_Hf_and_Zr_with_eight_bonds_of_those_that_vacancies_allow": 0.99}, "r²SCAN": {"a_b_c_A": [5.243, 5.037, 5.129], "angles_deg": [90.4, 89.9, 90.0]}, "PBEsol": {"a_b_c_A": [5.213, 5.015, 5.101], "angles_deg": [90.4, 89.9, 90.0]}, "LDA": {"a_b_c_A": [5.168, 4.981, 5.057], "angles_deg": [90.3, 90.0, 90.0]}, "gap_eV": {"r²SCAN+rVV10": 4.53, "r²SCAN": 4.56, "PBEsol": 3.99, "LDA": 3.95, "HSE06": 5.65}, "last_filled_and_first_empty_levels'_shifts_from_the_polar_phase_eV": {"HSE06": [-0.12, 0.68]}, "lowest_sites_found": [{"what": "anion vacancy", "bonded_sites": ["Zr", "Zr", "Zr", "Zr"], "nearest_dopant_A": 4.1}]}, "best-oriented polar": {"search": "PET-MAD relaxed 20 starts, of which 20 kept this phase, and r²SCAN+rVV10 refined 3.", "r²SCAN+rVV10": {"a_b_c_A": [5.228, 5.026, 5.146], "angles_deg": [89.7, 89.9, 90.0], "volume_per_cation_site_A3": 33.8, "by_element": {"Y": {"coordination": 6.4, "bond_A": 2.252, "bader_charge_e": 2.24}, "Zr": {"coordination": 6.7, "bond_A": 2.137, "bader_charge_e": 2.69}, "O": {"coordination": 3.4, "bond_A": 2.14, "bader_charge_e": -1.35}}, "mean_stress_in_the_plane_GPa": -4.5}, "r²SCAN": {"a_b_c_A": [5.243, 5.037, 5.159], "angles_deg": [89.7, 89.9, 90.0]}, "PBEsol": {"a_b_c_A": [5.213, 5.015, 5.134], "angles_deg": [89.7, 89.9, 90.0]}, "LDA": {"a_b_c_A": [5.168, 4.981, 5.097], "angles_deg": [89.7, 89.9, 90.0]}, "gap_eV": {"r²SCAN+rVV10": 3.74, "r²SCAN": 3.81, "PBEsol": 3.35, "LDA": 3.33, "HSE06": 4.85}, "last_filled_and_first_empty_levels'_shifts_from_the_polar_phase_eV": {"HSE06": [0.0, 0.0]}}, "non-polar orthorhombic (Pbcn)": {"not_found": "It wasn't found without stress, so it wasn't tried as a film."}}, "r²SCAN+rVV10_structure_of_the_polar_phase": {"cell_A": [[10.456, 0.0, 0.0], [0.0, 10.051, 0.0], [0.01, 0.055, 10.292]], "fractional_positions": {"Y": "0.0121 0.0047 0.0040; 0.2355 0.5129 0.2594", "Zr": "0.0153 0.0096 0.4980; 0.9829 0.2438 0.2495; 0.9819 0.2412 0.7501; 0.0161 0.5091 0.0004; 0.0139 0.5098 0.5031; 0.9850 0.7412 0.2495; 0.9830 0.7399 0.7497; 0.2361 0.0136 0.2529; 0.2321 0.0060 0.7462; 0.2592 0.2323 0.9827; 0.2643 0.2405 0.5024; 0.2337 0.5089 0.7492; 0.2650 0.7414 0.9979; 0.2649 0.7450 0.5024; 0.5151 0.0079 0.0034; 0.5162 0.0060 0.5035; 0.5022 0.2369 0.2593; 0.4862 0.2411 0.7515; 0.5135 0.5104 0.9960; 0.5125 0.5124 0.4963; 0.4840 0.7440 0.2480; 0.4843 0.7410 0.7496; 0.7404 0.0069 0.2500; 0.7347 0.0081 0.7521; 0.7651 0.2427 0.9999; 0.7673 0.2418 0.5018; 0.7323 0.5118 0.2488; 0.7325 0.5089 0.7474; 0.7670 0.7382 0.9955; 0.7658 0.7422 0.4997", "O": "0.1412 0.1518 0.1271; 0.1181 0.1505 0.3751; 0.1307 0.1451 0.6231; 0.1210 0.1478 0.8673; 0.0716 0.4046 0.1757; 0.1770 0.4094 0.4466; 0.0632 0.4128 0.6877; 0.1874 0.4118 0.9363; 0.1275 0.6549 0.1229; 0.1154 0.6487 0.3793; 0.1331 0.6452 0.6262; 0.1167 0.6412 0.8738; 0.0699 0.9144 0.2004; 0.1883 0.9179 0.4364; 0.0657 0.9088 0.6773; 0.1876 0.9051 0.9209; 0.3839 0.1395 0.1277; 0.3722 0.1098 0.3767; 0.3844 0.1076 0.6255; 0.3678 0.0991 0.8741; 0.4149 0.3561 0.4021; 0.3160 0.3383 0.6812; 0.4283 0.3412 0.9297; 0.3844 0.6083 0.1234; 0.3712 0.6190 0.3807; 0.3819 0.6043 0.6262; 0.3667 0.6064 0.8737; 0.3219 0.8523 0.1715; 0.4334 0.8463 0.4268; 0.3193 0.8405 0.6781; 0.4380 0.8388 0.9302; 0.6378 0.1434 0.1286; 0.6215 0.1418 0.3810; 0.6345 0.1452 0.6290; 0.6131 0.1441 0.8796; 0.5531 0.4092 0.1739; 0.6720 0.4030 0.4217; 0.5645 0.4077 0.6726; 0.6790 0.4081 0.9250; 0.6319 0.6450 0.1244; 0.6165 0.6457 0.3741; 0.6306 0.6440 0.6226; 0.6180 0.6450 0.8727; 0.5669 0.9154 0.1837; 0.6845 0.9093 0.4299; 0.5664 0.9098 0.6807; 0.6822 0.9116 0.9333; 0.8802 0.1135 0.1317; 0.8677 0.1061 0.3782; 0.8831 0.1050 0.6255; 0.8606 0.1114 0.8727; 0.8128 0.3456 0.1793; 0.9288 0.3437 0.4284; 0.8160 0.3422 0.6767; 0.9347 0.3385 0.9323; 0.8813 0.6046 0.1244; 0.8644 0.6053 0.3741; 0.8806 0.6059 0.6251; 0.8656 0.5972 0.8735; 0.8206 0.8430 0.1732; 0.9332 0.8398 0.4313; 0.8141 0.8397 0.6792; 0.9283 0.8294 0.9218"}}, "run_times": ["one phase's search with PET-MAD, and its r²SCAN+rVV10 relaxations in our DFT code, 5 runs (95 atoms): 616 to 1,074 s each on 4 vCPUs (AMD EPYC).", "one phase's search with PET-MAD, and its r²SCAN+rVV10 relaxations in our DFT code, 5 runs (95 atoms): 674 to 1,140 s each on 8 vCPUs (AMD EPYC).", "tighter r²SCAN+rVV10 relaxations of the phases in our DFT code, 6 runs (95 atoms): 58 to 141 s each on 8 vCPUs (AMD EPYC, Intel Xeon).", "one phase's r²SCAN+rVV10 relaxations in our DFT code as a clamped film, with starts and steps from PET-MAD, 5 runs (95 atoms): 202 to 426 s each on 8 vCPUs (AMD EPYC).", "r²SCAN+rVV10 single points in our DFT code, with a search for lower electronic states and Bader charges (95 atoms): 3,690 s on 8 vCPUs (Intel Xeon).", "the phases, bands and saddle relaxed again in r²SCAN, in our DFT code, with steps from PET-MAD (95 atoms): 4,795 s on 8 vCPUs (Intel Xeon).", "tighter r²SCAN relaxations of the phases in our DFT code (95 atoms): 648 s on 8 vCPUs (Intel Xeon).", "r²SCAN single points in our DFT code, with a search for lower electronic states (95 atoms): 1,104 s on 8 vCPUs (Intel Xeon).", "the phases, bands and saddle relaxed again in PBEsol, in our DFT code, with steps from PET-MAD (95 atoms): 1,150 s on 8 vCPUs (AMD EPYC).", "tighter PBEsol relaxations of the phases in our DFT code (95 atoms): 210 s on 8 vCPUs (Intel Xeon).", "PBEsol single points in our DFT code, with a search for lower electronic states (95 atoms): 398 s on 8 vCPUs (Intel Xeon).", "the phases, bands and saddle relaxed again in LDA, in our DFT code, with steps from PET-MAD (95 atoms): 1,630 s on 8 vCPUs (AMD EPYC).", "tighter LDA relaxations of the phases in our DFT code (95 atoms): 468 s on 8 vCPUs (Intel Xeon).", "LDA single points in our DFT code, with a search for lower electronic states (95 atoms): 236 s on 8 vCPUs (Intel Xeon).", "HSE06 single points in our DFT code, with a search for lower electronic states (95 atoms): 2,280 s on 16 vCPUs (Intel Xeon)."]}